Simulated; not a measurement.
{"formula": "CsYPtTe3", "space_group": "P2_1/m", "property": "electric field gradients and quadrupole couplings", "method": {"name": "r²SCAN+rVV10", "program": "dft", "known_error": "In our tests on 74 crystals, 83 quadrupole couplings of various elements lay typically 10% from the measured ones, and within 25% four times in five, though small ones can be far off."}, "notes": ["The gradients are for atoms at rest. Vzz is the tensor's principal value of largest size. A coupling is the size of eQVzz/h, for the isotope's tabulated quadrupole moment Q (Stone, IAEA, INDC(NDS)-0833, 2021). A site's number counts its element's sites in the structure's order.", "Spin–orbit coupling is left out, which can move the gradients at and beside Pt and Te. In our tests it moved some heavy elements' by next to nothing, and Bi's in Bi₂Se₃ by over half."], "caution": "Some of these results are doubtful; see the notes after them.", "values": {"sites": {"Cs": {"Vzz_1e21_V_per_m2": -3.33, "asymmetry": 0.5, "Vzz_axis": "at 58° to its shortest bond (to Te)", "isotope": "133Cs", "quadrupole_coupling_size_MHz": 0.276, "highest_NQR_line_MHz": 0.058}, "Y": {"Vzz_1e21_V_per_m2": -4.3, "asymmetry": 0.41}, "Pt": {"Vzz_1e21_V_per_m2": null}, "Te1": {"Vzz_1e21_V_per_m2": 31.2, "asymmetry": 0.05}, "Te2": {"Vzz_1e21_V_per_m2": -22.9, "asymmetry": 0.31}, "Te3": {"Vzz_1e21_V_per_m2": 34.0, "asymmetry": 0.25}}}, "structure": {"cell": {"a": 9.537, "b": 4.603, "c": 10.45, "beta": 115.49}, "sites": [["Cs", "2e", 0.0338, 0.25, 0.2913], ["Y", "2e", 0.4286, 0.25, 0.1331], ["Pt", "2e", 0.4971, 0.25, 0.6544], ["Te", "2e", 0.3232, 0.25, 0.805], ["Te", "2e", 0.6315, 0.25, 0.4801], ["Te", "2e", 0.7879, 0.25, 0.8905]], "relaxed_in": "r²SCAN+rVV10", "starting_structure": "a calculated one from the Open Quantum Materials Database"}, "ground_state": {"method": "r²SCAN+rVV10", "program": "dft", "energy_above_hull_meV_per_atom": 83, "magnetic_order": "none"}, "notes_on_the_results": {"notes": ["In 10²¹ V/m², Vzz comes out as +23.8 (asymmetry 0.21) at Pt. That isn't given as a value, since this run lacks the harder PAW data that we use for that element.", "At Y, Te1, Te2 and Te3, a coarser mesh of k-points may change the gradient by up to a quarter, or by 0.04 × 10²¹ V/m² where it is small.", "The remaining notes are on the crystal's structure and ground state.", "The ground state's bands, in r²SCAN+rVV10, touch or overlap only slightly, and that functional can close a real gap."]}, "run_times": {"this_property": ["r²SCAN+rVV10 single point with electric field gradients, 2 runs (12 atoms): 18 s (240 k-points) and 48 s (420 k-points) on 16 vCPUs (Intel Xeon)."]}}